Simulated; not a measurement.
{"formula": "Sr14Nb6O29", "space_group": "P1", "property": "spin–orbit splittings at the band edges", "method": {"name": "r²SCAN with spin–orbit coupling", "program": "dft", "known_error": "In our tests on 11 semiconductors with no atom heavier than tellurium, r²SCAN's split-off energies were typically 5% under the measured ones (in Carrier and Wei, arXiv:cond-mat/0403409), while its gaps are usually too narrow, and its spin splittings have had only one test against measurement (Sakano et al., arXiv:1205.3005)."}, "notes": ["The bands, and so the gap, were made self-consistent with spin–orbit coupling, with no atom moved.", "Coordinates of k are in the reciprocal axes of the conventional cell.", "The remaining notes are on the crystal's structure and ground state.", "In a wide-gap oxide of Ti, V, Nb, Ta, Mo or W, the gap in r²SCAN is typically 0 to 15% below the measured edge of absorption, by our tests."], "caution": "The crystal's structure or ground state is in some doubt; see the notes after the results.", "values": {"r²SCAN_gap_without_the_coupling_eV": 3.79, "r²SCAN_gap_with_the_coupling_eV": 3.79, "valence_top_at": "zone-boundary point k = (0, 0.5, 0.5)", "conduction_bottom_at": "Γ", "valence_spin_splitting_meV": 0, "valence_spin_splitting_coefficient_α_eV_Å": "under 0.05", "conduction_spin_splitting_meV": 0, "conduction_spin_splitting_coefficient_α_eV_Å": "under 0.05"}, "structure": {"cell": {"a": 6.013, "b": 6.001, "c": 24.527, "alpha": 87.3, "beta": 85.2, "gamma": 60.52}, "sites": [["Sr", "1a", 0, 0, 0], ["Sr", "1a", 0.0072, 0.0224, 0.8576], ["Sr", "1a", 0.1555, 1.0636, 0.5353], ["Sr", "1a", 0.2407, 1.0328, 0.3918], ["Sr", "1a", 0.3579, 0.348, 0.7596], ["Sr", "1a", 0.3349, 0.3564, 0.0257], ["Sr", "1a", 0.4938, 0.3772, 0.6133], ["Sr", "1a", 0.5151, 0.3961, 0.4709], ["Sr", "1a", 0.6158, 0.8836, 0.2366], ["Sr", "1a", 0.7125, 0.6611, 0.7815], ["Sr", "1a", 0.658, 0.6844, 0.9207], ["Sr", "1a", 0.7956, 0.7424, 0.6363], ["Sr", "1a", 0.927, 0.6932, 0.376], ["Sr", "1a", 1.003, 0.1423, 0.1579], ["Nb", "1a", 0.1595, 0.9606, 0.697], ["Nb", "1a", 0.3346, 0.3474, 0.8919], ["Nb", "1a", 0.363, 0.5188, 0.1893], ["Nb", "1a", 0.6316, 0.6655, 0.0793], ["Nb", "1a", 0.5966, 0.3721, 0.3118], ["Nb", "1a", 0.8448, 0.7229, 0.5046], ["O", "1a", 0.0381, 0.4478, 0.8468], ["O", "1a", 0.0302, 0.7588, 0.2022], ["O", "1a", 0.1015, 0.632, 0.9435], ["O", "1a", 0.0863, 0.4073, 0.4581], ["O", "1a", 0.1397, 0.6373, 0.5509], ["O", "1a", 0.022, 0.1691, 0.7589], ["O", "1a", 0.3903, 0.1067, 0.677], ["O", "1a", 0.2462, 0.1122, 0.9342], ["O", "1a", 0.3084, 0.6517, 0.109], ["O", "1a", 0.3311, 0.2319, 0.1774], ["O", "1a", 0.3658, 0.6709, 0.2682], ["O", "1a", 0.4194, 0.5853, 0.8442], ["O", "1a", 0.3854, 0.562, 0.3737], ["O", "1a", 0.475, 0.6887, 0.0146], ["O", "1a", 0.4886, 0.6318, 0.6965], ["O", "1a", 0.569, 0.0521, 0.8396], ["O", "1a", 0.5704, 0.7949, 0.4551], ["O", "1a", 0.5851, 1.0643, 0.3311], ["O", "1a", 0.6387, 0.2495, 0.9368], ["O", "1a", 0.6025, 1.025, 0.5502], ["O", "1a", 0.6494, 0.6025, 0.1608], ["O", "1a", 0.6724, 0.2544, 0.2334], ["O", "1a", 0.6738, 0.9506, 0.0676], ["O", "1a", 0.7461, 0.5044, 0.5517], ["O", "1a", 0.9374, 0.353, 0.0646], ["O", "1a", 0.9018, 0.3543, 0.3273], ["O", "1a", 1.008, 0.7375, 0.7187], ["O", "1a", 0.9727, 0.0716, 0.6346], ["O", "1a", 0.9404, 0.9518, 0.456]], "relaxed_in": "r²SCAN", "starting_structure": "a calculated one from the Materials Project"}, "ground_state": {"method": "r²SCAN", "program": "dft", "energy_above_hull_meV_per_atom": 56, "magnetic_order": "none"}, "notes_on_the_results": {"notes": ["Without the coupling, neither edge is a threefold level that lies clear of the other bands, so no split-off energy is given.", "Spins at the valence edge: the band's two branches lie within 1 meV of each other. Near the zone-boundary point k = (0, 0.5, 0.5) they have no splitting that is linear in k, or one with a coefficient under 0.05 eV Å. The fit gives about 0.012, which is too small to be resolved here.", "Spins at the conduction edge: the band's two branches lie within 1 meV of each other. Near Γ they have no splitting that is linear in k, or one with a coefficient under 0.05 eV Å. The fit gives about 0.034, which is too small to be resolved here.", "The remaining notes are on the crystal's structure and ground state.", "The crystal's relaxation moved far from the starting structure."]}, "run_times": {"this_property": ["r²SCAN+SOC single point with band energies (49 atoms, 16 k-points, with a search for the band edges over many further k-points): 7.9 min on 16 vCPUs (AMD EPYC)."]}}